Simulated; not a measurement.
{"formula": "Cu2GaAlSe2S2", "space_group": "C2", "property": "point defect", "of": {"defect": "F on S's site"}, "method": {"name": "r²SCAN supercell at one k-point, searched from several starting structures in PBEsol, corrected for its size, and set against HSE06's band edges", "program": "VASP 6.6.1, with our DFT code for the band edges and the permittivity, and pydefect 0.10.1 for the correction"}, "notes": ["Charges from +1 to −1 were calculated, in a supercell of 48 atoms whose images lie 10.2 Å apart. There, at one mean-value k-point, away from Γ, VASP relaxed eleven defect structures with PBEsol, and then, with r²SCAN, the best at each charge that the defect held. A relaxation stops, often at its first step in the second functional, once it is predicted to gain under 4 meV more in the first or 8 meV in the second, and that gain is counted. One that runs out of steps may have up to 50 meV left. The size correction (after Kumagai and Oba) uses a static permittivity of 9.2 to 9.9 by axis.", "F₂ is taken as no richer than at 1000 K and 1 bar, and all else is at 0 K.", "Only the nearest neighbours are listed, so longer bonds may be left out.", "The remaining notes are on the crystal's structure and ground state.", "r²SCAN puts Cu's and Ag's filled d levels too high, so such a compound's gap is typically 0.6 to 1.1 eV too narrow, and can close."], "structure": {"cell": {"a": 7.705, "b": 10.788, "c": 5.462, "beta": 135.1}, "sites": [["Cu", "2a", 0, 0, 0], ["Cu", "2b", 0, 0.2795, 0.5], ["Ga", "2a", 0, 0.5131, 0], ["Al", "2b", 0, 0.7711, 0.5], ["Se", "4c", 0.2442, 0.1417, 0.9971], ["S", "4c", 0.249, 0.8897, 0.5072]], "relaxed_in": "r²SCAN", "starting_structure": "a calculated one from the Materials Project"}, "values": {"host_band_gap_eV": 2.17, "stable_charges": [1, -1], "transition_levels": [{"charges": "+1/-1", "above_valence_band_eV": 1.26, "below_conduction_band_eV": 0.91}], "formation_energy_with_fermi_level_at_valence_band_top_eV": {"+1": 1.01, "-1": 3.53}, "formation_energy_with_fermi_level_in_mid_gap_eV": 2.1, "growth_for_these_energies": {"favours_the_defect": "most", "chemical_potentials_from_elements_at_0_K_eV": {"F": -4.76, "S": -1.35}, "in_equilibrium_with": ["the phases into which the crystal would decompose, in its place", "elemental Cu", "solid CuAlS₂ from the Materials Project", "solid CuGaSe₂ from the Materials Project", "solid AlF₃ from the Materials Project", "solid GaSe from the Materials Project", "solid CuAlSe₂ from the Materials Project"]}}, "ground_state": {"method": "r²SCAN", "program": "our DFT code", "energy_above_hull_meV_per_atom": 30, "magnetic_order": "none"}, "notes_on_the_results": {"notes": ["Aligned by the mean electrostatic potential, HSE06's valence-band top lies 0.70 eV below r²SCAN's, and its conduction-band bottom 0.13 eV above r²SCAN's, whose gap is 1.34 eV with the supercell's settings. Unless it is said below, a deep level stays put while those edges move, so its depth changes by that edge's shift.", "The level (+1/−1) takes more than one electron at once (negative U), and there the charge 0 lies 0.13 eV higher with its electron self-trapped (and its self-interaction taken out).", "At a charge of +1, it has 1 Al at 1.77 Å and 1 Ga at 2.16 Å, where S had 1 Al at 2.28 Å, 2 Cu at 2.29 Å and 1 Ga at 2.32 Å (of which 2 Cu are now 3.50 to 3.57 Å away), and lies 0.8 Å off the site, and 2 Cu atoms have moved 0.7 Å away from the defect's site. At a charge of −1, it has 1 Al at 1.70 Å, where S had 1 Al at 2.28 Å, 2 Cu at 2.29 Å and 1 Ga at 2.32 Å (of which 2 Cu are now 2.55 to 3.12 Å away and 1 Ga is now 2.64 Å away), and lies 1.1 Å off the site, and one Ga atom has moved 1.0 Å towards the defect's site.", "These energies put the crystal 30 meV per atom above its competing phases of other formulas, which is within the functional's error, so it is taken as level with them, which narrows the chemical potentials' range or fixes them.", "The following capture's numbers are only for information, and aren't settled, since one of its two states is never stable. At a charge of 0 the defect can capture a hole from the valence-band top, which frees 1.38 eV. The atoms then move, by 5.9 amu^½ Å in mass-weighted distance, and give 0.59 eV to phonons, so the emission peaks at 0.80 eV. By the forces that set off that motion, the phonons' mean energy is 19 meV, and so the Huang–Rhys factor is 31. That makes the band 0.25 eV wide at half its height in the cold, and 0.42 eV at 300 K. The two states' parabolas cross 0.27 eV up, which is the classical barrier to capture without light. Any error in HSE06's gap passes into these energies. This capture is at the level (+1/0), 1.38 eV above the valence-band top and 0.79 eV below the conduction-band bottom. That isn't among the levels above, since the state at a charge of 0 misses being stable by 0.13 eV where it comes nearest. In that state the electron traps itself. 32% of its orbital is on one Ga, with 19% in all on two Se, 8% on one S and 7% on one Cu nearby. The Ga's bond to F, of 2.16 Å, lengthens by 0.14 Å, its bond to S, of 2.27 Å, lengthens by 0.16 Å, and its 2 bonds to Se, of 2.36 to 2.39 Å, lengthen by between 0.13 and 0.17 Å. The Ga moves 0.39 Å relative to those neighbours.", "With the Fermi level at the valence-band top, the formation energy is 2.40 eV at a charge of 0. By these runs that charge is never stable."], "on_the_method": {"known_error": "Twenty donors' levels were 0.15 eV from measured ones on average, but the seven deeper than 0.1 eV were 0.4 off and the worst 1.4; formation energies were 0.5 eV off for Schottky and Frenkel pairs, nearly all in halides, and a like calculation of neutral oxygen vacancies was 0.8 eV off."}}, "run_times": {"this_property": ["Our DFT code, r²SCAN single point (8 atoms, 75 k-points): 11 s on 4 vCPUs (Intel Xeon 6975P-C).", "Our DFT code, HSE06 single point with band energies (8 atoms, 112 k-points, bands at 3 k-points): 2.0 min on 16 vCPUs (AMD EPYC).", "Our DFT code, r²SCAN single point with band energies (8 atoms, 128 k-points, bands at 4 k-points): 14 s on 4 vCPUs (AMD EPYC).", "Our DFT code, r²SCAN DFPT Γ-point phonons, permittivity and Born charges with their ground state (8 atoms, 128 k-points, further k-points of its own for the field's response): 93 s on 16 vCPUs (AMD EPYC).", "pydefect, finite-size charge corrections, 17 runs: 2 to 3 s each on 4 vCPUs (AMD EPYC), summing to 45 s.", "Its runs, timed or not, include those on the perfect crystal, and any on an element, but not those behind its hull of competing phases."]}}